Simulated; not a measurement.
{"title": "Selective deposition: binding and first reactions of Hf(NMe₂)₄ [tetrakis(dimethylamido)hafnium] on Si₀.₅Ge₀.₅(100)-(2×1), with one H on each dimer atom", "notation": "A star marks what is bound to the surface. NMe₂ is dimethylamido.", "series": [{"series": "Selective deposition: Hf(NMe₂)₄ [tetrakis(dimethylamido)hafnium] on each surface", "what_changes": "the surface"}, {"series": "Selective deposition: each precursor on Si₀.₅Ge₀.₅(100)-(2×1), with one H on each dimer atom", "what_changes": "the precursor"}], "method": {"slab": "The slab was cut from the bulk crystal, with 7 atomic layers and an H-capped back. The lowest 2 layers and their H are held. For this record DFT relaxed all but the 32 held atoms of the slab's 80 (Ge₂₈Si₂₈H₂₄), in a periodic cell of 11.07 by 11.07 Å at 90° (1.22 nm²) that is 32.5 Å high.", "dft": "Plane-wave PAW DFT, with a cutoff of 510 eV (around which the plane waves fade out), a 2×2 mesh of k-points shifted from Γ by 0.5 and 0.5 of a step, Gaussian smearing of 0.01 eV and a dipole correction. Each gas is one molecule in a box, at the same cutoff. Structures were converged on r²SCAN+rVV10's own forces, to 0.03 eV/Å unless a doubt says otherwise, by our optimiser, in which a learned potential only chooses the next point. Each energy is then a single point with a search for lower electronic states, magnetic ones included. The values in HSE06-D3(BJ), optB88-vdW, rev-vdW-DF2 and ωB97M-V are such single points on r²SCAN+rVV10's structures, and not those methods' own minima or saddles.", "search_for_poses": "Poses of the whole molecule were proposed by the learned potential PET-MAD-S 1.6.0 and another learned potential, from 240 starts and by brief heating. DFT relaxed 7 of the lowest. The bound state is the lowest that stayed whole, of those and of the reactions' own starts, and a lower one may exist.", "search_for_reactions": "The sorts of reaction were chosen by rule, from the molecule's groups and the face's sites. Each was searched with the potential PET-MAD (PET-MAD-S 1.6, learned from r²SCAN without spin), with D3(BJ) added, from many docked starts at a few sites of each kind and from the lowest poses, by climbing from half-made bonds and by driving them. A second search with a learned potential proposed further paths. DFT followed the likeliest paths of the likeliest sorts, going by their tops and by how firmly their products are held. A product is its own path's, where one was joined, and a lower one may lie at another site. A saddle has a negative curvature in DFT, and was followed down on both sides. No barrier was searched for between the gas, the bound state and a path's own start. A lower path, or another reaction altogether, may exist.", "warnings": "The optimiser's points go through the program's interface for dynamics, which can warn of a trajectory's energy whenever the search jumps to an unrelated structure. A real change of electronic state at a given structure shows against its single point, and is then listed as a doubt.", "states": "All of these are r²SCAN+rVV10's, unless a key names another method. An atom's number is its place in the cell, and a bonded neighbour is any atom within about 1.3 times the sum of the covalent radii, which at a saddle can be a mere contact. Energies count from the surface before the step, with any arriving gas far away. An imaginary wavenumber is from DFT's curvature along a direction that the optimiser's model gave, so its size is a lower limit. Bader's charges are left out where their basins were doubtful, and on a slab with covalent bonds between like atoms, where their signs can mislead. Löwdin's are on another scale, and are too positive by the electrons that their orbitals miss, as their mean shows. A slab's gap and edges are those of the whole thin slab at its k-points, surface states and underside included, so they aren't the material's own. Those points omit Γ, so they can overstate even the slab's gap, and serve only to compare states. Where a molecule has no bound empty level, its LUMO is a state of its box. The dipole is the whole cell's, and is positive where its positive end is on top. Lists of vibrations hold the other atoms still, and so can give a smaller imaginary one. Positions are those of the molecule and the atoms that hold it, with the vacuum along +z."}, "known_errors": ["This method's transition states missed our check against measurements: r²SCAN+rVV10 put 18 of 19, mostly of small molecules on silicon and metals, lower against the gas than experiments do, and was off by 0.38 eV on average (76% of their mean size, or 3.7 decades in a rate at 250 °C), and rev-vdW-DF2 by 0.30 eV (59%). A second check judged r²SCAN+rVV10's mean errors by pass marks that we fixed beforehand. Its measurements are mostly of small molecules, and its desorptions mostly of weakly bound ones, near 200 K. The 55 free-energy barriers to desorption from metals were 22% off, mostly too high, which passes, but is no better than guessing one value for all (rev-vdW-DF2 was 30% off, mostly too low, and misses). Without Au and Ag r²SCAN+rVV10's error is 32%, which would miss. The 31 on bare oxides and graphite were 18% off, which passes (rev-vdW-DF2 was 29% off, and misses). The 20 prefactors of desorption were 1.5 decades off, mostly too high, which only just passes, but is no better than guessing one value for all. The 16 free-energy barriers to a first reaction on metals were 26% off, mostly too low, which misses (rev-vdW-DF2 was 26% off, mostly too low, and misses). The 14 free-energy barriers to a layer's decomposition on metals were 51% off, mostly too high, which misses, and is no better than guessing one value for all (rev-vdW-DF2 was 50% off, and misses). The worst was four times too high, in a perfect layer that left its fragments no free site, and 3 more layers gave no value. The 10 chances that a precursor reacts at a collision were 4.2 decades off, too high in 8, which misses, and is no better than guessing one value for all (rev-vdW-DF2 was 4.0 decades off, too high in 8, and misses). About half of those references are our estimates from the dose that saturates a face, whereas the calculation is for its best site. The 12 chances that H₂ or CH₄ reacts at a collision with a metal were 1.6 decades off, too high in 12, which passes (rev-vdW-DF2 was 1.0 decades off, too high in 10, and passes). The 43 full layers' densities were 27% off, which misses. On metals the outcome was right for 42 of 43 molecules that react on heating, and 18 of 27 that leave whole, which misses. Another 5 of its slowest cases hadn't ended. No rate was checked for a precursor of Mo, Ru or Hf, on a native oxide, or for any precursor on a layer.", "In r²SCAN+rVV10, 39 bound states moved by 0.02 eV on average (1% of the binding), and by 0.2 eV at most. The tops of 34 fastest reactions moved by 0.11 eV (11% of the barrier): four were lower by 0.1 to 0.5 eV, and three were higher, the worst by 0.8 and 1.2 eV. Once a slower reaction's top fell by 0.5 eV, which made it the fastest. Both searches share their potentials and their rules for sites, so they can miss the same path.", "Outside the rates, energies are electronic ones, extrapolated to no smearing, with no zero-point, thermal or entropy terms and no spin–orbit coupling. They hold for this slab and coverage, and the slab's size wasn't varied for this case.", "The face is one ideal slab, without steps, defects or impurities other than any that its description names, and it carries one such molecule in each cell.", "These are calculated steps on ideal slabs, and no forecast of whether or where a film grows, even where the methods agree. A rule that we built on such steps called 22 of 50 published cases of selective deposition rightly (44%), where always saying “no selectivity” gets 25.", "Our H-terminated SiGe(100) is taken to keep all its H, but a dimer's loss of H₂ costs only 1.7 eV on average in r²SCAN+rVV10. So a hot face has some bare dimers, whose reactions are left out, and can outweigh those that are given."], "doubts": ["The alloy is one random arrangement, with each layer half Ge and every dimer Si–Ge, whereas Ge gathers at a real face."], "binding": {"value": {"quantity": "adsorption energy, which is negative where it binds. With its sign turned it's the barrier to desorption, if none lies in the way of adsorption", "eV": {"r²SCAN+rVV10": -0.69, "HSE06-D3(BJ)": -0.83, "optB88-vdW": -0.87, "rev-vdW-DF2": -0.63, "ωB97M-V": -0.81}, "agreement": "The slab's 5 methods with dispersion agree on the sign, and span 0.24 eV, or 35% of r²SCAN+rVV10's value."}, "relaxed_poses_above_the_lowest_in_r²SCAN+rVV10_eV": "0.00, 0.01, 0.03, 0.04, 0.09, 0.20, 0.22. These are the relaxations' own energies, before any search for a lower magnetic state.", "held_by": "no bond or hydrogen bond, going by distances", "shortest_distances_Å": {"its Hf to the face's H": 3.1}, "states": {"the surface alone": {"bonded_neighbours_Å": {"H76": "Ge52 1.54"}, "loewdin_charges_e": {"H76": -0.02, "mean of all atoms": 0.03}, "gap_eV": {"r²SCAN+rVV10": 1.68, "HSE06-D3(BJ)": 2.07}, "band_edges_from_the_vacuum_eV": {"r²SCAN+rVV10": {"highest_filled": -5.06, "lowest_empty": -3.38}, "HSE06-D3(BJ)": {"highest_filled": -5.27, "lowest_empty": -3.2}}, "dipole_e_Å": 0.01}, "the free molecule": {"bonded_neighbours_Å": {"Hf81": "N110 2.03, N83 2.03, N92 2.03, N101 2.04", "N92": "C91 1.44, C93 1.45, Hf81 2.03"}, "loewdin_charges_e": {"Hf81": 1.31, "N92": -0.43, "mean of all atoms": 0.04}, "homo_lumo_gap_eV": {"r²SCAN+rVV10": 4.44, "HSE06-D3(BJ)": 4.79}}, "the bound molecule": {"bonded_neighbours_Å": {"H76": "Ge52 1.54", "Hf81": "N101 2.03, N110 2.03, N92 2.03, N83 2.05", "N92": "C91 1.44, C93 1.45, Hf81 2.03"}, "loewdin_charges_e": {"H76": -0.03, "Hf81": 1.3, "N92": -0.41, "mean of all atoms": 0.03}, "gap_eV": {"r²SCAN+rVV10": 1.58, "HSE06-D3(BJ)": 2.07}, "dipole_e_Å": 0.16}}, "vibrations": {"method": "r²SCAN+rVV10, harmonic, with imaginary wavenumbers written as negative", "moving_atoms": "C8H24HfN4", "zero_point_energy_less_the_reactants_eV": 0.02, "wavenumbers_per_cm": [3081, 3079, 3070, 3067, 3051, 3042, 3019, 3002, 2972, 2970, 2963, 2962, 2961, 2958, 2955, 2941, 2934, 2928, 2926, 2924, 2919, 2902, 2893, 2890, 1511, 1507, 1505, 1502, 1492, 1488, 1485, 1480, 1476, 1475, 1468, 1465, 1462, 1457, 1456, 1453, 1452, 1450, 1449, 1445, 1429, 1425, 1425, 1422, 1280, 1277, 1275, 1273, 1181, 1175, 1172, 1172, 1152, 1151, 1148, 1145, 1101, 1100, 1097, 1095, 1081, 1079, 1079, 1078, 990, 970, 966, 958, 533, 531, 526, 524, 323, 310, 304, 303, 291, 288, 286, 284, 276, 254, 253, 248, 241, 210, 198, 194, 180, 171, 153, 144, 111, 102, 96, 88, 84, 78, 66, 53, 44, 33, 29, 27, 21, 17, 9]}, "positions_Å": "Ge52 7.78 3.34 15.17; H76 8.20 3.05 16.63; Hf81 8.37 3.37 19.70; C82 5.75 2.46 18.23; N83 6.41 3.40 19.10; C84 5.50 4.41 19.59; H85 4.90 1.96 18.72; H86 5.34 2.97 17.33; H87 6.44 1.69 17.87; H88 5.03 4.97 18.76; H89 6.03 5.14 20.21; H90 4.68 3.98 20.19; C91 10.78 2.59 17.74; N92 9.59 2.27 18.50; C93 9.17 0.90 18.33; H94 10.61 2.46 16.65; H95 11.08 3.62 17.92; H96 11.62 1.93 18.01; H97 8.31 0.67 18.97; H98 9.96 0.19 18.59; H99 8.87 0.68 17.28; C100 8.66 6.20 18.76; N101 9.01 5.29 19.83; C102 9.72 5.96 20.90; H103 8.13 5.68 17.96; H104 9.55 6.67 18.32; H105 8.00 7.01 19.12; H106 9.95 5.25 21.70; H107 10.66 6.40 20.55; H108 9.12 6.77 21.33; C109 7.50 2.80 22.57; N110 8.52 2.59 21.57; C111 9.58 1.73 22.07; H112 6.70 3.44 22.18; H113 7.03 1.86 22.90; H114 7.90 3.29 23.47; H115 10.33 1.56 21.29; H116 10.08 2.17 22.94; H117 9.19 0.75 22.39"}, "reactions": [{"sort": "exchange of its NMe₂ with the face's Ge–H", "equation": "Ge–H* + Hf(NMe₂)₄ → Ge–Hf(NMe₂)₃* + HNMe₂", "reacting_bonds": {"where_the_path's_search_began": "at a GeH bonded to one Ge and two Si, with that group's own hydrogen", "bonds_to_form": ["H80–N92", "Hf81–Ge56"], "bonds_to_break": ["Ge56–H80"], "bonds_free_to_break_or_stay": ["Hf81–N92"]}, "outcome": "One saddle was found on the path. The product has a lower form, which a learned potential found and DFT relaxed, and the way to it wasn't calculated.", "values": [{"quantity": "barrier, from the bound molecule to the highest saddle", "eV": {"r²SCAN+rVV10": 0.3, "HSE06-D3(BJ)": 0.33, "optB88-vdW": 0.29, "rev-vdW-DF2": 0.25, "ωB97M-V": 0.55}, "agreement": "The slab's 5 methods with dispersion span 0.30 eV, or 100% of r²SCAN+rVV10's value."}, {"quantity": "energy of the highest saddle, from the reactants apart", "eV": {"r²SCAN+rVV10": -0.39, "HSE06-D3(BJ)": -0.5, "optB88-vdW": -0.58, "rev-vdW-DF2": -0.38, "ωB97M-V": -0.26}, "agreement": "The slab's 5 methods with dispersion agree on the sign, and span 0.32 eV, or 82% of r²SCAN+rVV10's value."}, {"quantity": "reaction energy with all the products on the surface, from the reactants apart", "eV": {"r²SCAN+rVV10": -1.06, "HSE06-D3(BJ)": -1.26, "optB88-vdW": -1.22, "rev-vdW-DF2": -0.98, "ωB97M-V": -1.16}, "agreement": "The slab's 5 methods with dispersion agree on the sign, and span 0.28 eV, or 26% of r²SCAN+rVV10's value."}, {"quantity": "reaction energy with the by-product in the gas, from the reactants apart", "eV": {"r²SCAN+rVV10": -0.33, "HSE06-D3(BJ)": -0.64, "optB88-vdW": -0.49, "rev-vdW-DF2": -0.34, "ωB97M-V": -0.43}, "agreement": "The slab's 5 methods with dispersion agree on the sign, and span 0.31 eV, or 94% of r²SCAN+rVV10's value."}, {"quantity": "the same, with the product in its settled form", "eV": {"r²SCAN+rVV10": -0.46, "HSE06-D3(BJ)": -0.74, "optB88-vdW": -0.59, "rev-vdW-DF2": -0.45, "ωB97M-V": -0.55}, "agreement": "The slab's 5 methods with dispersion agree on the sign, and span 0.29 eV, or 63% of r²SCAN+rVV10's value."}, {"quantity": "desorption energy of the by-product, which includes the surface's relaxation afterwards, with no barrier searched for", "eV": {"r²SCAN+rVV10": 0.73, "HSE06-D3(BJ)": 0.62, "optB88-vdW": 0.73, "rev-vdW-DF2": 0.64, "ωB97M-V": 0.73}, "agreement": "The slab's 5 methods with dispersion agree on the sign, and span 0.11 eV, or 15% of r²SCAN+rVV10's value."}], "notes": ["Where two minima follow each other on the path, the saddle between them wasn't located. They can differ in conformation or in bonding."], "states": [{"state": "the path's start", "is": "a minimum", "energy_eV": -0.64, "lengths_Å": {"H80–N92": 2.31, "Hf81–Ge56": 4.6, "Ge56–H80": 1.54, "Hf81–N92": 2.06}, "bonded_neighbours_Å": {"Ge56": "H80 1.54, Si48 2.40, Si51 2.44, Ge41 2.45", "H80": "Ge56 1.54", "Hf81": "N110 2.02, N101 2.03, N83 2.04, N92 2.06", "N92": "C91 1.44, C93 1.45, Hf81 2.06"}, "loewdin_charges_e": {"Ge56": 0.02, "H80": -0.02, "Hf81": 1.3, "N92": -0.44, "mean of all atoms": 0.03}, "gap_eV": {"r²SCAN+rVV10": 1.55, "HSE06-D3(BJ)": 2.07}, "dipole_e_Å": 0.17}, {"state": "the saddle", "is": "a saddle", "energy_eV": -0.39, "lengths_Å": {"H80–N92": 1.43, "Hf81–Ge56": 4.36, "Ge56–H80": 1.76, "Hf81–N92": 2.13}, "angles_deg": {"Ge56–H80–N92": 166, "Hf81–N92–H80": 101, "H80–Ge56–Hf81": 21, "N92–Hf81–Ge56": 43}, "imaginary_wavenumber_per_cm": 797, "bonded_neighbours_Å": {"Ge56": "H80 1.76, Si48 2.42, Si51 2.46, Ge41 2.46", "H80": "Ge56 1.76", "Hf81": "N110 2.00, N83 2.01, N101 2.02, N92 2.13", "N92": "C91 1.46, C93 1.46, Hf81 2.13"}, "loewdin_charges_e": {"Ge56": -0.18, "H80": 0.1, "Hf81": 1.31, "N92": -0.4, "mean of all atoms": 0.03}, "gap_eV": {"r²SCAN+rVV10": 1.66, "HSE06-D3(BJ)": 2.06}, "dipole_e_Å": 0.88}, {"state": "intermediate 1", "is": "a minimum", "energy_eV": -0.57, "lengths_Å": {"H80–N92": 1.08, "Hf81–Ge56": 4.38, "Ge56–H80": 2.16, "Hf81–N92": 2.21}}, {"state": "the path's end", "is": "a minimum", "energy_eV": -1.06, "lengths_Å": {"H80–N92": 1.02, "Hf81–Ge56": 3.01, "Ge56–H80": 3.26, "Hf81–N92": 2.32}, "bonded_neighbours_Å": {"Ge56": "Si48 2.45, Si51 2.50, Ge41 2.50, Hf81 3.01", "H80": "N92 1.02", "Hf81": "N83 2.01, N110 2.02, N101 2.07, N92 2.32, C82 2.85, Ge56 3.01", "N92": "H80 1.02, C93 1.48, C91 1.48, Hf81 2.32"}, "loewdin_charges_e": {"Ge56": -0.35, "H80": 0.32, "Hf81": 1.24, "N92": -0.33, "mean of all atoms": 0.03}, "gap_eV": {"r²SCAN+rVV10": 1.66, "HSE06-D3(BJ)": 2.05}, "dipole_e_Å": 0.71}, {"state": "the surface after the step", "is": "a minimum", "lengths_Å": {"Hf81–Ge56": 2.76}, "bonded_neighbours_Å": {"Ge56": "Si48 2.43, Si51 2.47, Ge41 2.46, Hf81 2.76", "Hf81": "N110 2.00, N83 2.01, N101 2.03, Ge56 2.76"}, "loewdin_charges_e": {"Ge56": -0.32, "Hf81": 1.21, "mean of all atoms": 0.03}, "gap_eV": {"r²SCAN+rVV10": 1.67, "HSE06-D3(BJ)": 2.06}, "band_edges_from_the_vacuum_eV": {"r²SCAN+rVV10": {"highest_filled": -4.14, "lowest_empty": -2.47}, "HSE06-D3(BJ)": {"highest_filled": -4.36, "lowest_empty": -2.3}}, "dipole_e_Å": 0.64}, {"state": "the leaving gas", "is": "a molecule of C₂H₇N", "lengths_Å": {"H80–N92": 1.01}, "bonded_neighbours_Å": {"H80": "N92 1.01", "N92": "H80 1.01, C91 1.45, C93 1.45"}, "loewdin_charges_e": {"H80": 0.31, "N92": -0.41, "mean of all atoms": 0.04}, "homo_lumo_gap_eV": {"r²SCAN+rVV10": 5.15, "HSE06-D3(BJ)": 5.6}}, {"state": "the settled product", "bonded_neighbours_Å": {"Ge56": "Si48 2.43, Si51 2.47, Ge41 2.48, Hf81 2.78", "Hf81": "N101 2.00, N83 2.00, N110 2.00, Ge56 2.78, C102 2.84, C82 2.85"}, "loewdin_charges_e": {"Ge56": -0.35, "Hf81": 1.18, "mean of all atoms": 0.03}, "gap_eV": {"r²SCAN+rVV10": 1.67, "HSE06-D3(BJ)": 2.06}, "dipole_e_Å": 0.62}], "vibrations_at_its_top": {"method": "r²SCAN+rVV10, harmonic, with imaginary wavenumbers written as negative", "moving_atoms": "C8H25HfN4", "zero_point_energy_less_the_reactants_eV": 0.02, "wavenumbers_per_cm": [3083, 3082, 3081, 3081, 3076, 3029, 3023, 3016, 3010, 3008, 3000, 2997, 2990, 2986, 2982, 2972, 2956, 2952, 2949, 2947, 2941, 2936, 2934, 2929, 1515, 1511, 1511, 1495, 1492, 1491, 1490, 1479, 1478, 1476, 1474, 1471, 1463, 1462, 1458, 1458, 1456, 1453, 1451, 1445, 1434, 1432, 1429, 1421, 1286, 1284, 1282, 1255, 1202, 1189, 1179, 1177, 1168, 1152, 1151, 1149, 1124, 1100, 1097, 1096, 1081, 1081, 1077, 1077, 1073, 1046, 976, 960, 955, 928, 584, 541, 538, 532, 431, 316, 309, 302, 288, 284, 282, 271, 267, 262, 254, 240, 229, 212, 206, 200, 184, 164, 152, 135, 123, 121, 101, 100, 85, 78, 69, 64, 57, 47, 34, 32, 24, 12, -2, -798]}, "positions_Å": {"the saddle": "Ge41 4.20 4.02 13.96; Si48 1.50 1.31 13.84; Si51 4.96 0.49 15.11; Ge56 3.21 2.21 15.30; H80 2.68 2.70 16.90; Hf81 3.01 2.35 19.65; C82 1.65 -0.27 19.46; N83 2.97 0.35 19.41; C84 4.02 -0.62 19.18; H85 1.40 -0.75 18.51; H86 1.59 -1.02 20.25; H87 0.88 0.48 19.67; H88 4.04 -1.38 19.98; H89 4.99 -0.13 19.14; H90 3.87 -1.15 18.23; C91 0.66 3.02 17.69; N92 2.05 3.33 18.02; C93 2.36 4.73 17.72; H94 0.46 3.17 16.62; H95 0.44 1.97 17.91; H96 -0.04 3.65 18.25; H97 3.40 4.94 17.98; H98 1.70 5.41 18.26; H99 2.24 4.93 16.65; C100 1.47 2.05 22.42; N101 2.08 2.84 21.37; C102 1.94 4.27 21.59; H103 1.60 0.99 22.21; H104 0.40 2.26 22.51; H105 1.93 2.26 23.39; H106 2.41 4.84 20.78; H107 0.89 4.58 21.64; H108 2.42 4.58 22.53; C109 5.60 3.94 20.60; N110 4.88 3.09 19.69; C111 5.66 2.71 18.53; H112 4.97 4.22 21.44; H113 6.50 3.45 20.99; H114 5.93 4.86 20.10; H115 5.07 2.08 17.84; H116 5.99 3.58 17.95; H117 6.56 2.13 18.80", "the surface after the step": "Ge41 4.20 4.03 13.95; Si48 1.50 1.31 13.86; Si51 4.95 0.48 15.10; Ge56 3.22 2.23 15.31; Hf81 2.80 2.63 18.00; C82 -0.09 2.59 17.58; N83 0.94 1.96 18.38; C84 0.40 1.02 19.33; H85 -0.69 1.85 17.03; H86 -0.79 3.19 18.19; H87 0.34 3.26 16.82; H88 -0.31 1.52 20.01; H89 1.19 0.58 19.94; H90 -0.14 0.21 18.83; C100 1.77 5.45 18.60; N101 2.94 4.59 18.47; C102 4.13 5.32 18.90; H103 0.86 4.91 18.34; H104 1.85 6.32 17.94; H105 1.67 5.82 19.63; H106 5.03 4.72 18.81; H107 4.27 6.23 18.29; H108 4.03 5.64 19.95; C109 4.31 0.33 19.51; N110 4.32 1.59 18.79; C111 5.66 2.08 18.55; H112 3.29 -0.05 19.62; H113 4.90 -0.43 18.98; H114 4.74 0.44 20.52; H115 5.65 2.93 17.86; H116 6.15 2.41 19.48; H117 6.29 1.31 18.09"}}, {"sort": "exchange of its NMe₂ with the face's Si–H", "equation": "Si–H* + Hf(NMe₂)₄ → Si–Hf(NMe₂)₃* + HNMe₂", "reacting_bonds": {"where_the_path's_search_began": "at a SiH bonded to two Ge and one Si, with that group's own hydrogen", "bonds_to_form": ["H73–N92", "Hf81–Si49"], "bonds_to_break": ["Si49–H73"], "bonds_free_to_break_or_stay": ["Hf81–N92"]}, "outcome": "One saddle was found on the path.", "doubts": ["Some of these results are doubtful; see the notes after them."], "values": [{"quantity": "barrier, from the bound molecule to the highest saddle", "eV": {"r²SCAN+rVV10": 0.54, "HSE06-D3(BJ)": 0.54, "optB88-vdW": 0.56, "rev-vdW-DF2": 0.5, "ωB97M-V": 0.81}, "agreement": "The slab's 5 methods with dispersion span 0.31 eV, or 57% of r²SCAN+rVV10's value."}, {"quantity": "energy of the highest saddle, from the reactants apart", "eV": {"r²SCAN+rVV10": -0.15, "HSE06-D3(BJ)": -0.3, "optB88-vdW": -0.31, "rev-vdW-DF2": -0.13, "ωB97M-V": 0.0}, "agreement": "The slab's 5 methods with dispersion span 0.31 eV, or 207% of r²SCAN+rVV10's value."}, {"quantity": "reaction energy with all the products on the surface, from the reactants apart", "eV": {"r²SCAN+rVV10": -0.72, "HSE06-D3(BJ)": -0.93, "optB88-vdW": -0.84, "rev-vdW-DF2": -0.61, "ωB97M-V": -0.81}, "agreement": "The slab's 5 methods with dispersion agree on the sign, and span 0.32 eV, or 44% of r²SCAN+rVV10's value."}, {"quantity": "reaction energy with the by-product in the gas, from the reactants apart", "eV": {"r²SCAN+rVV10": -0.18, "HSE06-D3(BJ)": -0.47, "optB88-vdW": -0.28, "rev-vdW-DF2": -0.15, "ωB97M-V": -0.24}, "agreement": "The slab's 5 methods with dispersion agree on the sign, and span 0.32 eV, or 178% of r²SCAN+rVV10's value."}, {"quantity": "desorption energy of the by-product, which includes the surface's relaxation afterwards, with no barrier searched for", "eV": {"r²SCAN+rVV10": 0.54, "HSE06-D3(BJ)": 0.46, "optB88-vdW": 0.56, "rev-vdW-DF2": 0.46, "ωB97M-V": 0.57}, "agreement": "The slab's 5 methods with dispersion agree on the sign, and span 0.11 eV, or 20% of r²SCAN+rVV10's value."}], "notes": ["Where two minima follow each other on the path, the saddle between them wasn't located. They can differ in conformation or in bonding.", "HSE06-D3(BJ)'s values are less sure, since the program warned of the saddle (dispersion reference change)."], "states": [{"state": "the saddle", "is": "a saddle", "energy_eV": -0.15, "lengths_Å": {"H73–N92": 1.32, "Hf81–Si49": 4.43, "Si49–H73": 1.82, "Hf81–N92": 2.15}, "angles_deg": {"Si49–H73–N92": 166, "Hf81–N92–H73": 105, "H73–Si49–Hf81": 21, "N92–Hf81–Si49": 40}, "imaginary_wavenumber_per_cm": 911, "bonded_neighbours_Å": {"Si49": "H73 1.82, Si42 2.37, Ge41 2.41, Ge52 2.46", "H73": "N92 1.32, Si49 1.82", "Hf81": "N101 2.00, N83 2.01, N110 2.01, N92 2.15, C100 2.86", "N92": "H73 1.32, C93 1.47, C91 1.47, Hf81 2.15"}, "loewdin_charges_e": {"Si49": -0.12, "H73": 0.12, "Hf81": 1.31, "N92": -0.39, "mean of all atoms": 0.03}, "gap_eV": {"r²SCAN+rVV10": 1.68, "HSE06-D3(BJ)": 2.07}, "dipole_e_Å": 1.0}, {"state": "the path's end", "is": "a minimum", "energy_eV": -0.72, "lengths_Å": {"H73–N92": 1.02, "Hf81–Si49": 3.01, "Si49–H73": 3.28, "Hf81–N92": 2.32}, "bonded_neighbours_Å": {"Si49": "Si42 2.39, Ge41 2.44, Ge52 2.50, Hf81 3.01", "H73": "N92 1.02", "Hf81": "N83 2.01, N101 2.02, N110 2.07, N92 2.32, C82 2.85, Si49 3.01", "N92": "H73 1.02, C91 1.47, C93 1.48, Hf81 2.32"}, "loewdin_charges_e": {"Si49": -0.25, "H73": 0.31, "Hf81": 1.23, "N92": -0.33, "mean of all atoms": 0.03}, "gap_eV": {"r²SCAN+rVV10": 1.66, "HSE06-D3(BJ)": 2.05}, "dipole_e_Å": 0.66}, {"state": "the surface after the step", "is": "a minimum", "lengths_Å": {"Hf81–Si49": 2.78}, "bonded_neighbours_Å": {"Si49": "Si42 2.38, Ge41 2.43, Ge52 2.48, Hf81 2.78", "Hf81": "N110 2.00, N83 2.00, N101 2.01, Si49 2.78, C111 2.82, C82 2.85"}, "loewdin_charges_e": {"Si49": -0.24, "Hf81": 1.17, "mean of all atoms": 0.03}, "gap_eV": {"r²SCAN+rVV10": 1.68, "HSE06-D3(BJ)": 2.07}, "band_edges_from_the_vacuum_eV": {"r²SCAN+rVV10": {"highest_filled": -4.19, "lowest_empty": -2.51}, "HSE06-D3(BJ)": {"highest_filled": -4.42, "lowest_empty": -2.35}}, "dipole_e_Å": 0.6}], "notes_on_the_results": {"doubts": ["Another proposed path, which might be lower, came to nothing in DFT. The path has a hump, at which no saddle was found."]}}, {"sort": "a swap of its NMe₂ for the hydrogen of the face's Si–H", "equation": "Si–H* + Hf(NMe₂)₄ → Si–NMe₂* + HfH(NMe₂)₃", "outcome": "DFT's search first gave no path. All the structures that it had calculated, on any proposed path, were then linked to their near neighbours. The top that is given is the highest structure on the lowest such chain from the whole molecule to a product of this sort, perhaps at another site. That product is the one given on the surface. Any doubts or notes on a saddle or a path are the first search's. The by-product was then taken away and the rest relaxed by DFT, with no saddle for its leaving searched for.", "doubts": ["Its top is the highest structure on the lowest way through all that DFT's search calculated, and may be no true saddle.", "Some of these results are doubtful; see the notes after them."], "values": [{"quantity": "barrier, from the bound molecule to the approximate top", "eV": {"r²SCAN+rVV10": 0.6, "HSE06-D3(BJ)": 0.63, "optB88-vdW": 0.58, "rev-vdW-DF2": 0.6, "ωB97M-V": 0.65}, "agreement": "The slab's 5 methods with dispersion span 0.07 eV, or 12% of r²SCAN+rVV10's value."}, {"quantity": "energy of the approximate top, from the reactants apart", "eV": {"r²SCAN+rVV10": -0.09, "HSE06-D3(BJ)": -0.2, "optB88-vdW": -0.28, "rev-vdW-DF2": -0.02, "ωB97M-V": -0.16}, "agreement": "The slab's 5 methods with dispersion agree on the sign, and span 0.26 eV, about a value near zero."}, {"quantity": "reaction energy with all the products on the surface, from the reactants apart", "eV": {"r²SCAN+rVV10": -0.54, "HSE06-D3(BJ)": -0.73, "optB88-vdW": -0.67, "rev-vdW-DF2": -0.41, "ωB97M-V": -0.82}, "agreement": "The slab's 5 methods with dispersion agree on the sign, and span 0.41 eV, or 76% of r²SCAN+rVV10's value."}, {"quantity": "reaction energy with the by-product in the gas, from the reactants apart", "eV": {"r²SCAN+rVV10": 0.37, "HSE06-D3(BJ)": 0.31, "optB88-vdW": 0.33, "rev-vdW-DF2": 0.36, "ωB97M-V": 0.27}, "agreement": "The slab's 5 methods with dispersion agree on the sign, and span 0.10 eV, or 27% of r²SCAN+rVV10's value."}, {"quantity": "desorption energy of the by-product, which includes the surface's relaxation afterwards, with no barrier searched for", "eV": {"r²SCAN+rVV10": 0.91, "HSE06-D3(BJ)": 1.05, "optB88-vdW": 1.0, "rev-vdW-DF2": 0.77, "ωB97M-V": 1.09}, "agreement": "The slab's 5 methods with dispersion agree on the sign, and span 0.32 eV, or 35% of r²SCAN+rVV10's value."}], "states": [{"state": "the approximate top", "lengths_Å": {"Si53–N83": 2.64, "Hf81–H77": 2.25, "Si53–H77": 1.51, "Hf81–N83": 2.14}, "bonded_neighbours_Å": {"Si53": "H77 1.51, Ge46 2.42, Ge50 2.44, Ge45 2.45, Hf81 3.37", "H77": "Si53 1.51, Hf81 2.25", "Hf81": "N101 2.03, N110 2.04, N92 2.04, N83 2.14, H77 2.25, C82 2.76, Si53 3.37", "N83": "C84 1.45, C82 1.46, Hf81 2.14"}, "loewdin_charges_e": {"Si53": 0.32, "H77": -0.12, "Hf81": 1.26, "N83": -0.44, "mean of all atoms": 0.03}, "gap_eV": {"r²SCAN+rVV10": 1.58, "HSE06-D3(BJ)": 1.99}, "dipole_e_Å": 0.35}, {"state": "the products together on the surface", "bonded_neighbours_Å": {"Si53": "N83 1.80, Ge45 2.40, Ge46 2.42, Ge50 2.43", "H77": "Hf81 1.90", "Hf81": "H77 1.90, N92 2.03, N110 2.04, N101 2.05, N83 2.68", "N83": "C82 1.47, C84 1.48, Si53 1.80, Hf81 2.68"}, "loewdin_charges_e": {"Si53": 0.53, "H77": -0.3, "Hf81": 1.18, "N83": -0.43, "mean of all atoms": 0.03}, "gap_eV": {"r²SCAN+rVV10": 1.58, "HSE06-D3(BJ)": 2.08}, "dipole_e_Å": 0.35}, {"state": "the product without its by-product", "bonded_neighbours_Å": {"Si53": "N83 1.73, Ge45 2.39, Ge46 2.41, Ge50 2.45", "N83": "C82 1.45, C84 1.45, Si53 1.73"}, "loewdin_charges_e": {"Si53": 0.57, "N83": -0.44, "mean of all atoms": 0.03}, "gap_eV": {"r²SCAN+rVV10": 1.6, "HSE06-D3(BJ)": 2.01}, "dipole_e_Å": 0.21}], "notes_on_the_results": {"doubts": ["A stretch of that way, between two like minima, has no located saddle, and a higher one may lie there."]}}], "other_sorts_that_were_searched": [{"sort": "a swap of its NMe₂ for the hydrogen of the face's Ge–H", "equation": "Ge–H* + Hf(NMe₂)₄ → Ge–NMe₂* + HfH(NMe₂)₃", "outcome": "The potential ranked it behind those above, so DFT didn't follow it."}, {"sort": "scission of its Hf–NMe₂ bond", "equation": "Hf(NMe₂)₄ → Hf(NMe₂)₃* + NMe₂*", "outcome": "The potential ranked it behind those above, so DFT didn't follow it."}], "rates": {"about": "Rates are by transition-state theory, from each named method's energies on r²SCAN+rVV10's structures, with a value for each temperature. The spread is the range of the methods' logarithms. rev-vdW-DF2 and optB88-vdW are close kin, so their agreement shows little. Gases are ideal, with their translation, rigid rotation, symmetry number and spin. Calculated vibrations are r²SCAN+rVV10's harmonic ones, of the whole molecule and of the surface's light atoms that it engages. A small imaginary one counts as real, and any under 50 cm⁻¹ is raised to that. Estimated vibrations come from a rule of ours, which turns a gas's rigid motions into soft vibrations and is fitted to calculated ones, so their prefactors are only typical ones. On 919 calculated states, most of them outside that fit, it misses the free energy's thermal part by 12% on average (about 13-fold in a rate at 280 °C), and by far more with bulky ligands, so it's shifted to match a like calculated state where there is one. Every site is taken to cover 0.2 nm², to match the calculated one, to ignore its neighbours and to trap each molecule that strikes it while it's empty. Desorption follows from that by detailed balance. “At once” marks a constant over kT/h, about 10¹³ s⁻¹, where this theory fails and no spread is given. A reaction's rate is how fast an unreacted site is converted for good, if that were its only reaction. A product can fall back until its by-product leaves, or until a further step uses it up, which is assumed to take a second. Only the time that a site spends unreacted is counted, so a rate can exceed that step's. The rate includes the wait for a molecule, so it can't exceed the collisions, and methods that all reach that limit may still differ on the barrier. Tunnelling, other conformers and a weakly bound molecule's free gliding are left out, so the spread isn't the whole error. These are single steps on an ideal face, and not rates of growth.", "celsius": [150, 250, 350, 450], "gas_pressure_Pa": 10, "log10_collisions_with_a_site_per_second": [4.1, 4.1, 4.0, 4.0], "the_whole_molecule": {"vibrations": "calculated", "entropy_of_adsorption_J_per_mol_K_at_250_C_and_1_bar": -212, "desorption": {"log10_rate_constant_per_second": {"r²SCAN+rVV10": [11.9, "at once", "at once", "at once"], "rev-vdW-DF2": [12.6, "at once", "at once", "at once"], "optB88-vdW": [9.8, 11.6, 12.7, "at once"], "HSE06-D3(BJ)": [10.2, 11.9, 13.0, "at once"], "ωB97M-V": [10.5, 12.1, "at once", "at once"], "spread": [2.8, null, null, null]}}, "log10_share_of_sites_taken_if_it_did_not_react": {"r²SCAN+rVV10": [-7.8, -9.2, -10.1, -10.8], "rev-vdW-DF2": [-8.5, -9.8, -10.6, -11.2], "optB88-vdW": [-5.7, -7.5, -8.7, -9.5], "HSE06-D3(BJ)": [-6.1, -7.8, -9.0, -9.8], "ωB97M-V": [-6.4, -8.0, -9.2, -10.0], "spread": [2.8, 2.3, 1.9, 1.7]}}, "reactions": [{"equation": "Ge–H* + Hf(NMe₂)₄ → Ge–Hf(NMe₂)₃* + HNMe₂", "vibrations": "calculated", "over_its_transition_state_from_the_bound_molecule": {"log10_prefactor_per_second_at_250_C": 12.6, "arrhenius_activation_energy_eV_at_250_C": {"r²SCAN+rVV10": 0.3, "rev-vdW-DF2": 0.25, "optB88-vdW": 0.29, "HSE06-D3(BJ)": 0.33, "ωB97M-V": 0.55}, "log10_rate_constant_per_second": {"r²SCAN+rVV10": [9.1, 9.7, 10.2, 10.5], "rev-vdW-DF2": [9.7, 10.2, 10.6, 10.9], "optB88-vdW": [9.2, 9.8, 10.3, 10.6], "HSE06-D3(BJ)": [8.6, 9.4, 9.9, 10.3], "ωB97M-V": [6.1, 7.3, 8.2, 8.8], "spread": [3.6, 2.9, 2.4, 2.1]}}, "log10_reverse_rate_constant_per_second": {"r²SCAN+rVV10": [8.8, 9.9, 10.6, 11.2], "rev-vdW-DF2": [9.6, 10.6, 11.2, 11.7], "optB88-vdW": [9.1, 10.1, 10.9, 11.4], "HSE06-D3(BJ)": [7.7, 9.0, 9.9, 10.6], "ωB97M-V": [5.9, 7.6, 8.7, 9.5], "spread": [3.7, 3.0, 2.5, 2.2]}, "desorption_of_its_by_product": {"log10_prefactor_per_second_at_250_C": 18.1, "arrhenius_activation_energy_eV_at_250_C": {"r²SCAN+rVV10": 0.62, "rev-vdW-DF2": 0.53, "optB88-vdW": 0.62, "ωB97M-V": 0.62}, "log10_rate_constant_per_second": {"r²SCAN+rVV10": [10.7, 12.1, 13.1, "at once"], "rev-vdW-DF2": [11.8, 13.0, "at once", "at once"], "optB88-vdW": [10.7, 12.1, 13.1, "at once"], "HSE06-D3(BJ)": [12.1, "at once", "at once", "at once"], "ωB97M-V": [10.7, 12.1, 13.1, "at once"], "spread": [1.4, null, null, null]}}, "log10_chance_that_a_colliding_molecule_reacts_before_it_leaves": {"r²SCAN+rVV10": [-2.8, -3.5, -4.0, -4.2], "rev-vdW-DF2": [-3.0, -3.7, -4.1, -4.3], "optB88-vdW": [-0.7, -1.8, -2.5, -3.0], "HSE06-D3(BJ)": [-1.6, -2.5, -3.1, -3.5], "ωB97M-V": [-4.4, -4.8, -5.0, -5.2], "spread": [3.7, 3.0, 2.5, 2.2]}, "log10_rate_per_site_per_second_if_it_were_the_only_reaction": {"r²SCAN+rVV10": [1.3, 0.6, 0.1, -0.2], "rev-vdW-DF2": [1.1, 0.4, 0.0, -0.3], "optB88-vdW": [3.4, 2.3, 1.6, 1.1], "HSE06-D3(BJ)": [2.6, 1.6, 0.9, 0.5], "ωB97M-V": [-0.3, -0.7, -1.0, -1.2], "spread": [3.7, 3.0, 2.6, 2.3]}}, {"equation": "Si–H* + Hf(NMe₂)₄ → Si–Hf(NMe₂)₃* + HNMe₂", "vibrations": "calculated and estimated", "over_its_transition_state_from_the_bound_molecule": {"log10_prefactor_per_second_at_250_C": 12.6, "log10_rate_constant_per_second": {"r²SCAN+rVV10": [6.0, 7.3, 8.1, 8.7], "rev-vdW-DF2": [6.6, 7.7, 8.5, 9.1], "optB88-vdW": [5.8, 7.1, 8.0, 8.6], "HSE06-D3(BJ)": [6.1, 7.3, 8.2, 8.8], "ωB97M-V": [2.9, 4.7, 6.0, 6.9], "spread": [3.7, 3.0, 2.5, 2.2]}}, "log10_rate_per_site_per_second_if_it_were_the_only_reaction": {"r²SCAN+rVV10": [-1.7, -1.9, -2.0, -2.0], "rev-vdW-DF2": [-2.0, -2.1, -2.1, -2.2], "optB88-vdW": [0.1, -0.4, -0.7, -0.9], "HSE06-D3(BJ)": [0.0, -0.5, -0.8, -1.0], "ωB97M-V": [-3.5, -3.3, -3.2, -3.0], "spread": [3.6, 2.9, 2.5, 2.1]}}, {"equation": "Si–H* + Hf(NMe₂)₄ → Si–NMe₂* + HfH(NMe₂)₃", "note": "An approximate top stands in for its transition state, so its rate is rough.", "vibrations": "calculated", "over_its_transition_state_from_the_bound_molecule": {"log10_prefactor_per_second_at_250_C": 10.9, "log10_rate_constant_per_second": {"r²SCAN+rVV10": [3.6, 5.0, 5.9, 6.6], "rev-vdW-DF2": [3.6, 5.0, 5.9, 6.6], "optB88-vdW": [3.8, 5.2, 6.1, 6.7], "HSE06-D3(BJ)": [3.3, 4.7, 5.7, 6.5], "ωB97M-V": [3.0, 4.5, 5.5, 6.3], "spread": [0.8, 0.7, 0.6, 0.4]}}, "log10_rate_per_site_per_second_if_it_were_the_only_reaction": {"r²SCAN+rVV10": [-4.2, -4.2, -4.2, -4.1], "rev-vdW-DF2": [-5.0, -4.8, -4.7, -4.6], "optB88-vdW": [-1.9, -2.3, -2.6, -2.8], "HSE06-D3(BJ)": [-2.8, -3.1, -3.2, -3.3], "ωB97M-V": [-3.4, -3.5, -3.6, -3.7], "spread": [3.1, 2.5, 2.1, 1.8]}}]}, "run_times": ["placing of the adsorbate's starts, by geometry alone: 6 s on 4 vCPUs (Intel Xeon).", "relaxations with a learned potential, and not DFT, 2 runs (117 atoms): 2 to 52 s each on one shared H100.", "anneals by molecular dynamics, and relaxations with a learned potential, and not DFT, 4 runs (88 to 117 atoms): 24 to 42 s each on one shared H100.", "search for poses with the learned potential PET-MAD-S 1.6.0 and D3 (117 atoms): 1,840 s on 16 vCPUs (AMD EPYC).", "r²SCAN+rVV10 relaxation, with the learned potential PET-MAD choosing the steps, 21 runs (80 to 117 atoms): 51 to 494 s each on 16 vCPUs (AMD EPYC, Intel Xeon).", "r²SCAN+rVV10 single point, with a search for lower electronic states, 25 runs (80 to 117 atoms): 87 to 676 s each on 16 vCPUs (AMD EPYC, Intel Xeon).", "r²SCAN+rVV10 relaxation of a molecule in the DFT code, with the learned potential PET-MAD choosing the steps, 2 runs (29 to 37 atoms): 133 to 169 s each on 16 vCPUs (AMD EPYC, Intel Xeon).", "r²SCAN+rVV10 single point of a molecule in the DFT code, with a search for lower electronic states, 2 runs (29 to 37 atoms): 41 to 47 s each on 16 vCPUs (AMD EPYC).", "search for the step's paths with the learned potential PET-MAD and D3(BJ), 5 runs (117 atoms): 3,172 to 8,694 s each on 16 vCPUs (AMD EPYC, Intel Xeon).", "first guesses at the step's saddles with the learned potential PET-MAD and D3(BJ), 5 runs (117 atoms): 460 to 545 s each on 16 vCPUs (AMD EPYC).", "searches for saddles and their ends with a learned potential, and not DFT, 15 runs (117 atoms): 8 to 516 s each on one shared H100.", "turning groups about their bonds, with no energies, 5 runs: 3 to 5 s each on 4 vCPUs (AMD EPYC).", "checks of the proposed structures with the learned potential PET-MAD and D3(BJ), 5 runs (117 atoms): 268 to 2,512 s each on 8 vCPUs (AMD EPYC).", "r²SCAN+rVV10 search for saddles and their ends in the DFT code, with the learned potential PET-MAD choosing the steps, 3 runs (117 atoms): 2,199 to 13,295 s each on 32 vCPUs (AMD EPYC, Intel Xeon).", "r²SCAN+rVV10 relaxation of a molecule in the DFT code, with the learned potential PET-MAD choosing the steps, 2 runs (10 atoms): 22 to 36 s each on 8 vCPUs (AMD EPYC, Intel Xeon).", "r²SCAN+rVV10 single point of a molecule in the DFT code, with a search for lower electronic states, 2 runs (10 atoms): 21 to 46 s each on 8 vCPUs (AMD EPYC, Intel Xeon).", "rev-vdW-DF2 single point, with a search for lower electronic states, 8 runs (80 to 117 atoms): 55 to 318 s each on 16 vCPUs (AMD EPYC, Intel Xeon).", "optB88-vdW single point, with a search for lower electronic states, 8 runs (80 to 117 atoms): 49 to 255 s each on 16 vCPUs (AMD EPYC, Intel Xeon).", "HSE06-D3(BJ) single point, with a search for lower electronic states, 8 runs (80 to 117 atoms): 498 to 2,221 s each on 16 vCPUs (AMD EPYC, Intel Xeon).", "a run of the DFT code that needed more memory, 6 runs (107 to 117 atoms): 960 to 3,605 s each on 16 vCPUs (AMD EPYC, Intel Xeon).", "ωB97M-V single point, with a search for lower electronic states, 4 runs (107 to 117 atoms): 1,957 to 5,969 s each on 32 vCPUs (AMD EPYC, Intel Xeon).", "rev-vdW-DF2 single point of a molecule in the DFT code, with a search for lower electronic states, 2 runs (29 to 37 atoms): 23 to 38 s each on 16 vCPUs (AMD EPYC, Intel Xeon).", "optB88-vdW single point of a molecule in the DFT code, with a search for lower electronic states, 2 runs (29 to 37 atoms): 24 to 35 s each on 16 vCPUs (AMD EPYC, Intel Xeon).", "HSE06-D3(BJ) single point of a molecule in the DFT code, with a search for lower electronic states (37 atoms): 11 s on one H200.", "ωB97M-V single point of a molecule in the DFT code, with a search for lower electronic states (37 atoms): 20 s on one H200.", "rev-vdW-DF2 single point of a molecule in the DFT code, with a search for lower electronic states, 2 runs (10 atoms): 22 to 30 s each on 8 vCPUs (Intel Xeon).", "optB88-vdW single point of a molecule in the DFT code, with a search for lower electronic states, 2 runs (10 atoms): 15 to 19 s each on 8 vCPUs (AMD EPYC, Intel Xeon).", "HSE06-D3(BJ) single point of a molecule in the DFT code, with a search for lower electronic states, 2 runs (10 atoms): 19 to 25 s each on 8 vCPUs (AMD EPYC, Intel Xeon).", "ωB97M-V single point of a molecule in the DFT code, with a search for lower electronic states, 2 runs (10 atoms): 45 to 63 s each on 8 vCPUs (AMD EPYC, Intel Xeon).", "ωB97M-V single point, with a search for lower electronic states, 4 runs (80 to 117 atoms): 1,666 to 3,121 s each on 16 vCPUs (AMD EPYC, Intel Xeon).", "rev-vdW-DF2 single points on 4 structures in the DFT code, with a search for lower electronic states, 2 runs (117 atoms): 467 to 567 s each on 16 vCPUs (Intel Xeon).", "optB88-vdW single points on 4 structures in the DFT code, with a search for lower electronic states, 2 runs (117 atoms): 309 to 939 s each on 16 vCPUs (AMD EPYC, Intel Xeon).", "HSE06-D3(BJ) single points on 4 structures in the DFT code, with a search for lower electronic states, 2 runs (117 atoms): 2,153 to 2,478 s each on 16 vCPUs (AMD EPYC).", "ωB97M-V single points on 4 structures in the DFT code, with a search for lower electronic states, 2 runs (117 atoms): 7,155 to 10,637 s each on 32 vCPUs (AMD EPYC).", "search for the lowest product with the learned potential PET-MAD and D3(BJ) (117 atoms): 462 s on 16 vCPUs (Intel Xeon).", "r²SCAN+rVV10 search near a path's top in the DFT code, with the learned potential PET-MAD choosing the steps (117 atoms): 1,082 s on 16 vCPUs (AMD EPYC).", "HSE06-D3(BJ) single point of a molecule in the DFT code, with a search for lower electronic states (29 atoms): 141 s on 16 vCPUs (Intel Xeon).", "ωB97M-V single point of a molecule in the DFT code, with a search for lower electronic states (29 atoms): 335 s on 16 vCPUs (Intel Xeon).", "r²SCAN+rVV10 force constants by finite differences in the DFT code, 27 runs (29 to 117 atoms): 116 to 5,875 s each on 16 vCPUs (AMD EPYC, Intel Xeon).", "r²SCAN+rVV10 force constants by finite differences in the DFT code (10 atoms): 876 s on 8 vCPUs (Intel Xeon)."]}